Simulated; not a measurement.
{"material": "Ca(111) on Mo₂C(101) (ζ-Fe₂N structure)", "family": "metal films on conducting carbides and nitrides", "design": {"metal": "Ca(111)", "substrate": "Mo2C(101)"}, "interface": "Ca(111) on Mo₂C(101) (ζ-Fe₂N structure)", "metal_structure": "fcc", "model": "A clean film on a clean face, at 0 K. It is strained to a common cell with at least six of its atoms to a layer, and never to a smaller one or a multiple of that, even where the two lattices match, so it usually meets the face at many different sites. The work of adhesion is the work to part them, or twice the metal's surface energy if that is less. The contact angle follows from it by the Young–Dupré equation.", "method": "r²SCAN+rVV10 with PAW, in the DFT code. The learned potential PET-MAD searched for the face's reconstruction and the film's placing, and DFT relaxed the lowest that it found, with the ceramic's lower half held and the film's outer layers rigid. There is no dipole correction. The search had left different reconstructions on the slab's top and its underside, and the film was laid on each. The first is the top's, and the second is the underside's, copied to the top. The work is counted from the more stable interface, which is the second, to the lower of the two bare slabs and of the two free films. The structures, the distances and the work before the sides relax are that interface's. The ceramic's surface energy is that of a slab with the lower of those two reconstructions on both sides, by r²SCAN+rVV10, with its own PAW datasets and a smooth cutoff centred on 450 eV. The metal's surface energy is for the film's own strain, by r²SCAN+rVV10, with its own PAW datasets and a smooth cutoff centred on 300 eV. The crystal was strained in the plane as the film is, and its planes' spacing was relaxed. A slab of eight such planes, with one cell in the plane and so no room to reconstruct, was relaxed along its normal, and counted from that crystal. Left free, its planes had moved sideways by under 0.5 Å. With no strain that method gives 0.56 J/m², against 0.56 at 450 eV in the DFT code. Each material's crystal and the ceramic's surface energy were calculated once beforehand, and aren't among this design's timed runs. The crystals are from the DFT code.", "check_against_measurements": {"summary": "The work of adhesion was compared with published wetting, mostly read at second hand (Samsonov 1980, Xiao 1996, Nicholas 1998, Frage 2002, and others). Nearly all is of liquid drops, whose works were divided by 0.78, the median ratio of the liquids' measured tensions to the calculated surface energies. Only six pairs on these crystals were scored, too few for a verdict. Changes between Ag, Cu, Co and Ni on TiN were 0.89 J/m² off, against 1.68 for predicting none. The one change of substrate was 2.7 J/m² off, against a single doubtful angle for Co on ZrN, so the least change is supported only for a change of metal. On TiN and TiC, Ag, Cu, Co and Sn came out 0.5 to 1.2 J/m² too high. Pairs that reacted in the laboratory or were disputed were left out, though some are allowed here, such as Co on TiC. The angle was not scored, and the height is unchecked. Those six are all on the rock salt structure. Two that were found later, Cu on Mo₂C and Ag on Ti₂SnC, were missed by 0.1 and 0.2 J/m². The second was calculated to wet fully, so its value is just twice silver's surface energy. The other structures are unchecked, as are films of Sb, Bi and compounds.", "properties": {"work of adhesion": {"bar": "missed, with an error in a change of 1.30 J/m² where at most 0.45 was allowed, on 4 independent changes where 8 were needed", "least_change_taken_as_resolved": "1.5 J/m²"}}}, "caution": "Some of these results are doubtful; see the notes after them.", "work_of_adhesion_J_per_m2": 1.05, "work_to_part_J_per_m2": 2.4, "work_to_part_before_sides_relax_J_per_m2": 2.57, "work_to_part_by_PET_MAD_J_per_m2": 2.13, "given_back_as_sides_relax_J_per_m2": {"film": 0.11, "ceramic": 0.06}, "contact_angle_degrees": 0, "metal_surface_energy_J_per_m2": 0.53, "ceramic_surface_energy_mean_of_both_faces_J_per_m2": 3.02, "first_layer_above_highest_ceramic_atom_angstrom": 2.12, "first_layer_to_nearest_ceramic_atom": {"Ca–Mo": {"least_angstrom": 2.9, "mean_angstrom": 3.06, "film_atoms": 6, "film_atoms_near_the_least": 6, "near_means_within_angstrom": 0.35}, "Ca–C": {"least_angstrom": 2.4, "mean_angstrom": 2.52, "film_atoms": 6, "film_atoms_near_the_least": 6, "near_means_within_angstrom": 0.35}}, "in_the_top_angstrom_of_a_cell_of_the_bare_face": "4 Mo and 3 C, for the reconstruction under the film", "area_angstrom2": 84.8, "film_principal_strains": [0.033, 0.0264], "angle_as_laid_between_film_shortest_in_plane_bond_and_face_shortest_repeat_degrees": 0.0, "k_mesh": [4, 2, 1], "crystals": ["Mo₂C is indexed in Pbcn, with a = 4.718 Å, b = 6.040 Å, c = 5.197 Å, as DFT relaxed it. It started from the Materials Project's entry mp-1552, which PET-MAD relaxed first."], "structure_relaxed_by_PET_MAD": {"cell_angstrom": [[-7.02, 0.0, 0.0], [0.0, -12.08, 0.0], [0.0, 0.0, 31.953]], "elements": ["Mo", "Mo", "Mo", "Mo", "C", "C", "C", "C", "Mo", "Mo", "Mo", "Mo", "Mo", "Mo", "Mo", "Mo", "C", "C", "C", "C", "Mo", "Mo", "Mo", "Mo", "Mo", "Mo", "Mo", "Mo", "C", "C", "C", "C", "Mo", "Mo", "Mo", "Mo", "Mo", "Mo", "Mo", "Mo", "C", "C", "C", "C", "Mo", "Mo", "Mo", "Mo", "Mo", "Mo", "Mo", "Mo", "C", "C", "C", "C", "Mo", "Mo", "Mo", "Mo", "Mo", "Mo", "Mo", "Mo", "C", "C", "C", "C", "Mo", "Mo", "Mo", "Mo", "Ca", "Ca", "Ca", "Ca", "Ca", "Ca", "Ca", "Ca", "Ca", "Ca", "Ca", "Ca", "Ca", "Ca", "Ca", "Ca", "Ca", "Ca", "Ca", "Ca", "Ca", "Ca", "Ca", "Ca"], "positions_angstrom": [[-6.094, -2.262, 5.5], [-6.094, -8.302, 5.5], [-6.236, -5.281, 5.655], [-6.236, -11.321, 5.655], [-1.283, -5.338, 5.688], [-1.283, -11.378, 5.688], [-4.729, -3.767, 5.515], [-4.729, -9.807, 5.515], [-3.352, -5.283, 6.053], [-3.352, -11.323, 6.053], [-3.399, -2.264, 6.266], [-3.399, -8.304, 6.266], [-1.224, -3.729, 7.119], [-1.224, -9.769, 7.119], [-1.192, -0.7, 7.238], [-1.192, -6.74, 7.238], [-4.725, -0.741, 5.513], [-4.725, -6.781, 5.513], [-6.771, -2.256, 7.381], [-6.771, -8.296, 7.381], [-5.303, -0.73, 7.677], [-5.303, -6.77, 7.677], [-5.309, -3.798, 7.677], [-5.309, -9.838, 7.677], [-3.107, -2.226, 8.815], [-3.107, -8.266, 8.815], [-3.076, -5.324, 8.804], [-3.076, -11.364, 8.804], [-5.149, -5.301, 9.147], [-5.149, -11.341, 9.147], [-1.639, -3.759, 9.147], [-1.639, -9.799, 9.147], [-0.207, -5.304, 9.407], [-0.207, -11.344, 9.407], [-0.174, -2.284, 9.443], [-0.174, -8.324, 9.443], [-4.996, -3.747, 10.576], [-4.99, -9.792, 10.58], [-4.981, -0.72, 10.622], [-4.973, -6.766, 10.607], [-0.073, -0.747, 10.866], [-0.062, -6.794, 10.853], [-3.551, -2.259, 10.912], [-3.548, -8.301, 10.905], [-2.157, -0.71, 11.231], [-2.147, -6.758, 11.218], [-2.116, -3.792, 11.201], [-2.106, -9.818, 11.203], [-6.919, -2.251, 12.313], [-6.918, -8.288, 12.3], [-6.913, -5.29, 12.294], [-6.924, -11.303, 12.309], [-0.44, -5.299, 14.484], [-0.446, -11.336, 14.476], [-5.459, -3.788, 12.64], [-5.453, -9.801, 12.644], [-4.001, -5.313, 12.884], [-3.995, -11.339, 12.901], [-3.976, -2.311, 12.951], [-3.967, -8.327, 12.944], [-1.79, -3.77, 13.846], [-1.797, -9.828, 13.883], [-1.846, -0.749, 14.055], [-1.808, -6.801, 14.011], [-3.889, -0.754, 14.36], [-3.828, -6.762, 14.448], [-0.456, -2.254, 14.468], [-0.431, -8.309, 14.522], [-5.959, -0.748, 14.435], [-5.89, -6.797, 14.385], [-6.089, -3.796, 14.531], [-6.052, -9.812, 14.534], [-10.84, -8.461, 16.34], [-7.425, -6.541, 16.86], [-11.005, -12.372, 16.708], [-7.571, -10.759, 16.937], [-10.801, -16.96, 16.242], [-7.522, -14.509, 16.93], [-6.237, -8.56, 20.055], [-9.756, -6.528, 20.01], [-6.267, -12.575, 20.136], [-9.79, -10.541, 20.082], [-6.229, -16.608, 20.056], [-9.79, -14.565, 20.045], [-8.586, -8.547, 23.25], [-5.076, -6.534, 23.25], [-8.586, -12.574, 23.25], [-5.076, -10.561, 23.25], [-8.586, -16.601, 23.25], [-5.076, -14.587, 23.25], [-10.925, -8.547, 26.453], [-7.416, -6.534, 26.453], [-10.925, -12.574, 26.453], [-7.416, -10.561, 26.453], [-10.925, -16.601, 26.453], [-7.416, -14.587, 26.453]]}, "structure_relaxed_by_DFT": {"cell_angstrom": [[-7.02, 0.0, 0.0], [0.0, -12.08, 0.0], [0.0, 0.0, 31.953]], "elements": ["Mo", "Mo", "Mo", "Mo", "C", "C", "C", "C", "Mo", "Mo", "Mo", "Mo", "Mo", "Mo", "Mo", "Mo", "C", "C", "C", "C", "Mo", "Mo", "Mo", "Mo", "Mo", "Mo", "Mo", "Mo", "C", "C", "C", "C", "Mo", "Mo", "Mo", "Mo", "Mo", "Mo", "Mo", "Mo", "C", "C", "C", "C", "Mo", "Mo", "Mo", "Mo", "Mo", "Mo", "Mo", "Mo", "C", "C", "C", "C", "Mo", "Mo", "Mo", "Mo", "Mo", "Mo", "Mo", "Mo", "C", "C", "C", "C", "Mo", "Mo", "Mo", "Mo", "Ca", "Ca", "Ca", "Ca", "Ca", "Ca", "Ca", "Ca", "Ca", "Ca", "Ca", "Ca", "Ca", "Ca", "Ca", "Ca", "Ca", "Ca", "Ca", "Ca", "Ca", "Ca", "Ca", "Ca"], "positions_angstrom": [[-6.094, -2.262, 5.5], [-6.094, -8.302, 5.5], [-6.236, -5.281, 5.655], [-6.236, -11.321, 5.655], [-1.283, -5.338, 5.688], [-1.283, -11.378, 5.688], [-4.729, -3.767, 5.515], [-4.729, -9.807, 5.515], [-3.352, -5.283, 6.053], [-3.352, -11.323, 6.053], [-3.399, -2.264, 6.266], [-3.399, -8.304, 6.266], [-1.224, -3.729, 7.119], [-1.224, -9.769, 7.119], [-1.192, -0.7, 7.238], [-1.192, -6.74, 7.238], [-4.725, -0.741, 5.513], [-4.725, -6.781, 5.513], [-6.771, -2.256, 7.381], [-6.771, -8.296, 7.381], [-5.303, -0.73, 7.677], [-5.303, -6.77, 7.677], [-5.309, -3.798, 7.677], [-5.309, -9.838, 7.677], [-3.107, -2.226, 8.815], [-3.107, -8.266, 8.815], [-3.076, -5.324, 8.804], [-3.076, -11.364, 8.804], [-5.149, -5.301, 9.147], [-5.149, -11.341, 9.147], [-1.639, -3.759, 9.147], [-1.639, -9.799, 9.147], [-0.207, -5.304, 9.407], [-0.207, -11.344, 9.407], [-0.174, -2.284, 9.443], [-0.174, -8.324, 9.443], [-5.021, -3.731, 10.572], [-5.025, -9.768, 10.566], [-4.977, -0.718, 10.624], [-4.987, -6.759, 10.619], [-0.067, -0.744, 10.867], [-0.07, -6.789, 10.861], [-3.548, -2.27, 10.921], [-3.548, -8.312, 10.902], [-2.142, -0.713, 11.226], [-2.142, -6.759, 11.215], [-2.085, -3.806, 11.223], [-2.078, -9.842, 11.228], [-6.932, -2.254, 12.313], [-6.939, -8.289, 12.311], [-6.954, -5.294, 12.322], [-6.941, -11.308, 12.313], [-0.484, -5.288, 14.496], [-0.475, -11.312, 14.44], [-5.487, -3.786, 12.624], [-5.478, -9.803, 12.621], [-4.048, -5.331, 12.83], [-4.036, -11.352, 12.822], [-4.006, -2.318, 12.947], [-4.008, -8.322, 12.922], [-1.86, -3.761, 13.802], [-1.862, -9.806, 13.828], [-1.867, -0.735, 13.993], [-1.83, -6.786, 13.959], [-3.929, -0.7, 14.348], [-3.838, -6.723, 14.468], [-0.5, -2.266, 14.441], [-0.474, -8.305, 14.528], [-6.014, -0.754, 14.429], [-5.909, -6.798, 14.375], [-6.125, -3.8, 14.532], [-6.084, -9.788, 14.528], [-10.803, -8.453, 16.321], [-7.451, -6.556, 16.825], [-11.03, -12.471, 16.723], [-7.632, -10.776, 16.877], [-10.805, -16.952, 16.257], [-7.6, -14.523, 16.895], [-6.222, -8.58, 19.913], [-9.756, -6.54, 19.916], [-6.304, -12.587, 20.052], [-9.794, -10.552, 19.985], [-6.229, -16.619, 19.922], [-9.818, -14.592, 19.96], [-8.592, -8.549, 23.121], [-5.082, -6.536, 23.121], [-8.592, -12.575, 23.121], [-5.082, -10.562, 23.121], [-8.592, -16.602, 23.121], [-5.082, -14.589, 23.121], [-10.932, -8.549, 26.325], [-7.422, -6.535, 26.325], [-10.932, -12.575, 26.325], [-7.422, -10.562, 26.325], [-10.932, -16.602, 26.325], [-7.422, -14.589, 26.325]]}, "work_of_adhesion_is_capped": "The calculated work to part is larger than the metal's own work of cohesion, so the work of adhesion is the latter. The work to part is the interface's, and a margin of under about 0.1 J/m² doesn't settle which would break first.", "notes_on_the_results": {"warnings": ["The face's reconstructions come from short searches, so the film or the bare face may prefer yet another.", "To fit the cell, the film's area is enlarged by over 5%. The metal's surface energy is that strained film's. The comparison with measurements used unstrained ones, so it doesn't test this one.", "The work to part, the contact angle and any cap on the work of adhesion are the strained film's too. A thick film or a drop would shed the strain, and its values would need a less strained cell."]}, "run_times": ["search of a film's placings with PET-MAD (96 atoms): 96 s on 16 vCPUs (AMD EPYC).", "r²SCAN+rVV10 relaxation of a slab, 5 runs (24 to 96 atoms): 37 to 345 s each on 16 vCPUs (AMD EPYC, Intel Xeon).", "r²SCAN+rVV10 single point of a bare slab, 2 runs (72 atoms): 37 to 44 s each on 16 vCPUs (AMD EPYC, Intel Xeon).", "r²SCAN+rVV10 single point of a bare film in the DFT code, 2 runs (24 atoms): 30 to 46 s each on 16 vCPUs (AMD EPYC, Intel Xeon).", "r²SCAN+rVV10 single point of a joined cell, 2 runs (96 atoms): 155 to 235 s each on 16 vCPUs (Intel Xeon).", "search of a film's placings with PET-MAD (96 atoms): 57 s on 16 vCPUs (Intel Xeon).", "r²SCAN+rVV10 relaxation of a joined cell (96 atoms): 295 s on 16 vCPUs (Intel Xeon).", "r²SCAN+rVV10 relaxation of a bare slab, 2 runs (72 atoms): 140 to 292 s each on 16 vCPUs (Intel Xeon).", "r²SCAN+rVV10 relaxation of a bare film in the DFT code, 2 runs (24 atoms): 101 to 278 s each on 16 vCPUs (Intel Xeon).", "r²SCAN+rVV10 relaxation of a metal's crystal and slab, 4 runs (8 atoms): 14 to 34 s each on 16 vCPUs (AMD EPYC, Intel Xeon)."]}